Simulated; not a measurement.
{"formula": "BiAsSe3", "space_group": "R3m", "property": "quasiparticle band gap", "method": {"name": "G₀W₀ from r²SCAN, without phonons or spin–orbit coupling, but for the values that name the coupling", "program": "dft", "known_error": "In our tests on nine simple compounds of Tl, Pb or Bi, G₀W₀ from r²SCAN was 0.3 eV too wide on average with spin–orbit coupling."}, "notes": ["For the gap with spin–orbit coupling, each band edge is moved as the coupling moves it in r²SCAN.", "The DFT code gives the quasiparticle levels, and our own scripts extrapolate them in plane waves and k-points and interpolate them onto a denser mesh of k-points.", "Coordinates of k are in the reciprocal axes of the conventional cell.", "The remaining notes are on the crystal's structure and ground state.", "The ground state's two gaps alone don't show whether spin–orbit coupling has inverted the bands."], "structure": {"cell": {"a": 3.954, "c": 28.77}, "sites": [["Bi", "3a", 0, 0, 0], ["As", "3a", 0, 0, 0.2044], ["Se", "3a", 0, 0, 0.3912], ["Se", "3a", 0, 0, 0.5966], ["Se", "3a", 0, 0, 0.8237]], "relaxed_in": "r²SCAN+rVV10", "starting_structure": "a calculated one, made by putting other elements into a structure from the Materials Project or the Crystallography Open Database and relaxing it with the learned potential PET-OMat"}, "values": {"band_gap_eV": 0.71, "gap_type": "direct", "valence_top_at": "Γ", "conduction_bottom_at": "Γ", "least_direct_gap_eV": 0.71, "numerical_error_eV": 0.06, "quasiparticle_weight_at_valence_top": 0.75, "quasiparticle_weight_at_conduction_bottom": 0.77, "gap_between_the_same_states_in_r²SCAN_eV": 0.59, "gap_between_the_same_states_with_bare_exchange_eV": 3.9, "band_gap_with_spin_orbit_eV": 0.44, "valence_top_with_spin_orbit_at": "near k = (0.01, 0.01, 0)", "conduction_bottom_with_spin_orbit_at": "near k = (0.01, 0.01, 0)", "least_direct_gap_with_spin_orbit_eV": 0.44}, "ground_state": {"method": "r²SCAN+rVV10", "program": "dft", "energy_above_hull_meV_per_atom": 53, "band_gap_eV": 0.58, "band_gap_with_spin_orbit_eV": 0.31, "magnetic_order": "none"}, "notes_on_the_results": {"notes": ["G₀W₀ starts from r²SCAN without rVV10, whose gap on this structure is 0.59 eV.", "On 128 k-points, with the screening and the empty bands cut off at 100 eV, G₀W₀'s gap is an unconverged 0.67 eV. Extrapolating the mesh, from 50 and 128 points, changes that by −0.03 eV. Extrapolating the basis, by runs with harder PAW files and cutoffs of up to 400 eV on a coarser mesh, and by a remainder that is fitted to higher cutoffs in small cells, changes it by +0.06 eV. The numerical error is about ±0.06 eV, mostly from the basis.", "With the coupling, r²SCAN's least direct gap is 0.33 eV. Its bands are taken not to be inverted, since the states on the gap's two sides don't exchange their weights on the elements."]}, "run_times": {"this_property": ["G₀W₀@r²SCAN quasiparticle energies with their ground state, 4 runs (5 atoms): from 6 s (4 k-points, 334 bands, 100 eV screening cutoff) to 26 s (50 k-points, 334 bands, 100 eV screening cutoff) on 4 vCPUs (AMD EPYC), summing to 68 s.", "G₀W₀@r²SCAN quasiparticle energies with their ground state, 2 runs (5 atoms): 20 s (4 k-points, 2,401 bands, 400 eV screening cutoff) and 21 s (128 k-points, 334 bands, 100 eV screening cutoff) on 16 vCPUs (AMD EPYC).", "r²SCAN+rVV10 single point with band energies, 2 runs (5 atoms, 242 k-points): 10 s (bands at 2 k-points) and 14 s (bands at 24 k-points) on 4 vCPUs (AMD EPYC).", "r²SCAN single point (5 atoms, 100 k-points): 7 s on 4 vCPUs (Intel Xeon Platinum 8259CL).", "r²SCAN single point (5 atoms, 392 k-points): 14 s on 4 vCPUs (AMD EPYC).", "r²SCAN single point with band energies, 4 runs (5 atoms): from 8 s (242 k-points, bands at 2 k-points) to 18 s (242 k-points, bands at 104 k-points) on 4 vCPUs (AMD EPYC), summing to 46 s.", "r²SCAN+SOC single point with band energies (5 atoms, 121 k-points, with a search for the band edges over many further k-points): 10 s on 16 vCPUs (AMD EPYC).", "r²SCAN+SOC single point with band energies (5 atoms, 121 k-points, bands at 7 k-points): 15 s on 4 vCPUs (AMD EPYC).", "Together these used 25 vCPU-minutes."]}}